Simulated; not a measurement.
{"formula": "Na3Cd2Cl7", "space_group": "Cmc2_1", "property": "refractive index and optical absorption", "method": {"name": "r²SCAN by independent particles, moved to HSE06's gap, without excitons, local fields, phonons or spin–orbit coupling", "program": "dft", "known_error": "In our tests on 54 crystals with direct gaps over 1.2 eV, it missed the refractive index measured below the gap by 3% on average, while Abbe numbers were about a quarter too high, and absorption near the edge was often only half the measured."}, "notes": ["The onsets rest on HSE06's gap, which is too narrow in such halides, and leave out excitons, which lower a real edge and so take back part of that error. In our tests on five, that gap lay from 1.5 eV under the measured edge of absorption to 0.3 above it.", "The remaining notes are on the crystal's structure and ground state.", "The gap of a halide in r²SCAN is typically 25 to 35% too narrow, by our tests."], "values": {"refractive_index_at_long_wavelengths": 1.73, "electronic_permittivity": 2.98, "refractive_index_at_589_nm": 1.76, "birefringence_at_long_wavelengths": 0.002, "birefringence_at_589_nm": 0.003, "abbe_number": 35, "onset_of_direct_absorption_at_1_per_μm_eV": 4.83, "onset_above_band_gap_eV": 0.27, "onset_of_direct_absorption_at_10_per_μm_eV": 5.38, "direct_absorption_at_589_nm_per_μm": 0, "efficiency_of_an_ideal_solar_cell_0.5_μm_thick_by_direct_absorption_percent": 0.0}, "structure": {"cell": {"a": 23.464, "b": 6.773, "c": 7.24}, "sites": [["Na", "4a", 0, 0.2245, 0], ["Na", "8b", 0.1918, 0.2501, 0.1828], ["Cd", "8b", 0.1049, 0.2477, 0.5897], ["Cl", "4a", 0, 0.385, 0.6381], ["Cl", "8b", 0.0752, 0.0728, 0.2715], ["Cl", "8b", 0.1337, 0.4353, 0.8953], ["Cl", "8b", 0.2068, 0.1196, 0.54]], "relaxed_in": "r²SCAN", "starting_structure": "a calculated one from the Alexandria database"}, "ground_state": {"method": "r²SCAN", "program": "dft", "energy_above_hull_meV_per_atom": 21, "magnetic_order": "none"}, "notes_on_the_results": {"notes": ["Every transition is moved up by 0.70 eV, which makes the least direct gap 4.56 eV, as in HSE06. That is also its band gap.", "The transition across r²SCAN's least direct gap, at Γ, is forbidden or nearly so: its Kane energy 2|p|²/m is under 0.01 eV. The first transition at that point whose mean Kane energy is 1 eV or more lies 0.28 eV higher.", "Some polarisation reaches 1 per μm at 4.75 eV, and at 4.85 eV all of them do, a spread of 0.10 eV. By axis, it is first reached at 4.83 eV along a, 4.75 eV along b and 4.85 eV along c.", "Up to 12 eV, the mean ε₂, smoothed by 0.1 eV, has peaks of 1.9 at 6.7 eV and 3.6 at 8.8 eV."]}, "run_times": {"this_property": ["HSE06 single point with band energies (24 atoms, 15 k-points, bands at 5 k-points): 72 s on 16 vCPUs (Intel Xeon).", "r²SCAN single point with independent-particle optics (24 atoms, 36 k-points, 222 bands, k·p interpolation between the k-points): 5.0 min on 4 vCPUs (Intel Xeon).", "r²SCAN single point with independent-particle optics (24 atoms, 36 k-points, 1 k-point for the optics, 54 empty bands): 1.9 min on 4 vCPUs (Intel Xeon).", "Together these used 47 vCPU-minutes."]}}